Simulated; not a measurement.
{"formula": "CaGa2SiO6", "space_group": "C2/c", "property": "orbital make-up of the electronic states", "method": {"name": "r²SCAN, with Löwdin's projections of the states", "program": "our DFT code", "known_error": "In our tests on 61 crystals, our DFT code and VASP agreed within 0.05 eV on a centre and 1 point on a share nine times in ten, but another choice of orbitals often changes a share by 10 to 60% of itself, and typically moves a centre by 0.1 eV, or by 0.3 for an early metal's d and 0.7 for a metal's p."}, "notes": ["Our DFT code projects the states on free atoms' orbitals, made orthogonal by Löwdin's method, and our own script averages over energy, so counts and shares are approximate.", "A shell's centre is the mean energy of the middle 80% of its filled states, over all its element's atoms, and its marks are the means around their 10% and 90% points. Its count includes its share of the bonds, so a formally empty shell has one too.", "What a shell has below the lowest energy that is counted, as in the 2s bands of N, O and F, is left out, so its count can be short.", "Energies are from the valence-band top, and states are counted down to −12 eV, or −17 for Ga 4s. A shell may have gaps between its marks, so its centre is a mean and needn't be a level. Weight in a distant band can pull a mark far out, and the centre too.", "The shares of the highest filled and the lowest empty state are means over any states that are degenerate with them. Those within 0.3 eV can differ, since a flatter band nearby can outweigh that state.", "The empty d shell of Ca is projected on for the shares, and not for the counts.", "The d shell of Ca is wide enough to take in part of the neighbours' states, so its weight in the filled states can be too high.", "The remaining notes are on the crystal's structure and ground state.", "The gap in r²SCAN is typically 20 to 30% too narrow, by our tests."], "caution": "Some of these results are doubtful; see the notes after them.", "structure": {"cell": {"a": 10.602, "b": 8.864, "c": 6.085, "beta": 117.8}, "sites": [["Ca", "4e", 0, 0.1877, 0.25], ["Ga", "8f", 0.1972, 0.4415, 0.1683], ["Si", "4e", 0, 0.8196, 0.25], ["O", "8f", 0.0968, 0.2723, 0.0009], ["O", "8f", 0.1048, 0.077, 0.6838], ["O", "8f", 0.1604, 0.4145, 0.4331]], "relaxed_in": "r²SCAN", "starting_structure": "a calculated one from the Alexandria database"}, "values": {"filled_shells": {"Ga 4s": {"electrons_per_atom": 0.5, "centre_eV": -5.8, "lower_mark_eV": -7.8, "upper_mark_eV": -2.9}, "Ga 4p": {"electrons_per_atom": 0.8, "centre_eV": -3.47, "lower_mark_eV": -5.7, "upper_mark_eV": -1.5}, "Si 3p": {"electrons_per_atom": 0.9, "centre_eV": -4.36, "lower_mark_eV": -6.1, "upper_mark_eV": -2.4}, "O 2p": {"electrons_per_atom": 5.1, "centre_eV": -2.41, "lower_mark_eV": -5.6, "upper_mark_eV": -0.7}}, "shares_within_0.3_eV_of_the_valence_band_top_percent": {"O 2p": 96, "Ga 4p": 1, "Ca 3d": 1, "the rest": 2}, "shares_within_0.3_eV_of_the_conduction_band_bottom_percent": {"Ga 4s": 30, "O 2p": 9, "Ga 4p": 5, "Ca 3d": 1, "Si 3p": 1, "the rest": 55}, "shares_of_the_highest_filled_state_percent": {"O 2p": 98, "the rest": 2}, "shares_of_the_lowest_empty_state_percent": {"Ga 4s": 30, "O 2p": 6, "Ga 4p": 3, "Ca 3d": 1, "the rest": 60}}, "ground_state": {"method": "r²SCAN", "program": "our DFT code", "energy_above_hull_meV_per_atom": 73, "magnetic_order": "none"}, "notes_on_the_results": {"notes": ["The rest of the states lies in shells that aren't named, such as most elements' outer s, or in no orbital, as between the atoms. At the conduction-band bottom it is so large that the named shells are a poor description. Most metals' empty p shells aren't projected on, so their neighbours' counts and shares take in part of that weight."]}, "run_times": {"this_property": ["Our DFT code, r²SCAN single point with density of states, 2 runs (20 atoms, 80 k-points, 891-point k-mesh for the density of states): 33 to 53 s each on 16 vCPUs (AMD EPYC).", "Of these, the runs added for the analysis of the shells (methods run: r²SCAN) used 14 vCPU-minutes.", "Of these, the runs added for the analysis of the band edges (methods run: r²SCAN) used 8.8 vCPU-minutes.", "A calculation may also rest on runs that weren't added for it."]}}